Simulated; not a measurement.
{"formula": "Mg2Pd3Au3", "space_group": "Pmmm", "property": "electric field gradients and quadrupole couplings", "method": {"name": "r²SCAN", "program": "our DFT code", "known_error": "These runs use's own PAW data, which differ from the ground state's."}, "notes": ["The gradients are for atoms at rest. Vzz is the tensor's principal value of largest size. A coupling is the size of eQVzz/h, for the isotope's tabulated quadrupole moment Q (Stone, IAEA, INDC(NDS)-0833, 2021). A site's number counts its element's sites in the structure's order.", "Spin–orbit coupling is left out, which can move the gradients at and beside Au. In our tests it moved some heavy elements' by next to nothing, and Bi's in Bi₂Se₃ by over half."], "caution": "Some of these results are doubtful; see the notes after them.", "structure": {"cell": {"a": 3.914, "b": 4.032, "c": 8.145}, "sites": [["Mg", "2q", 0, 0, 0.2408], ["Pd", "1b", 0.5, 0, 0], ["Pd", "2t", 0.5, 0.5, 0.2489], ["Au", "1d", 0.5, 0, 0.5], ["Au", "1e", 0, 0.5, 0], ["Au", "1g", 0, 0.5, 0.5]], "relaxed_in": "r²SCAN", "starting_structure": "a calculated one from the Alexandria database"}, "values": {"sites": {"Mg": {"Vzz_1e21_V_per_m2": 0.28, "asymmetry": 0.86, "isotope": "25Mg", "quadrupole_coupling_size_MHz": 1.34, "highest_NQR_line_MHz": 0.362}, "Pd1": {"Vzz_1e21_V_per_m2": -5.56, "asymmetry": 0.49, "isotope": "105Pd", "quadrupole_coupling_size_MHz": 88.7, "highest_NQR_line_MHz": 25.5}, "Pd2": {"Vzz_1e21_V_per_m2": -5.3, "asymmetry": 0.22, "isotope": "105Pd", "quadrupole_coupling_size_MHz": 84.5, "highest_NQR_line_MHz": 25.1}, "Au1": {"Vzz_1e21_V_per_m2": -12.8, "asymmetry": 0.77, "Vzz_axis": "along b", "isotope": "197Au", "quadrupole_coupling_size_MHz": 170, "highest_NQR_line_MHz": 92.9}, "Au2": {"Vzz_1e21_V_per_m2": -12.1, "asymmetry": 0.06, "Vzz_axis": "along a", "isotope": "197Au", "quadrupole_coupling_size_MHz": 161, "highest_NQR_line_MHz": 80.4}, "Au3": {"Vzz_1e21_V_per_m2": -11.2, "asymmetry": 0.76, "Vzz_axis": "along a", "isotope": "197Au", "quadrupole_coupling_size_MHz": 148, "highest_NQR_line_MHz": 80.6}}}, "ground_state": {"method": "r²SCAN", "program": "our DFT code", "energy_above_hull_meV_per_atom": 0, "magnetic_order": "none"}, "notes_on_the_results": {"notes": ["By Löwdin's projections in our DFT code, Au1's d orbitals hold 9.77 electrons, and dxy + dx²−y² − (dxz + dyz)/2 − dz² is +0.02, with z along the axis of Vzz; Au2's d orbitals hold 9.77 electrons, and dxy + dx²−y² − (dxz + dyz)/2 − dz² is +0.02, with z along the axis of Vzz; Au3's d orbitals hold 9.77 electrons, and dxy + dx²−y² − (dxz + dyz)/2 − dz² is +0.02, with z along the axis of Vzz. These counts move charge from anions to cations, so they compare only between sites with like neighbours, and to about 0.03 electron. A positive imbalance makes Vzz more positive, but uneven p orbitals, which aren't counted, often outweigh it.", "The gradient at Pd1 and Pd2 is what is left of large parts that cancel. In our repeats of gradients over 0.3 × 10²¹ V/m² that passed our other checks, our DFT code's and VASP's sizes differed by over a quarter at 3 of 36 sites of Pd.", "The gradient at Au1, Au2 and Au3 is less sure than the known error says. Those of linear gold(I) were 11 to 38% too small, and those of square-planar gold(III) up to 1.9 mm/s off, most of all where the measured one is near zero.", "At Mg, Pd1 and Pd2, a coarser mesh of k-points may change the gradient by up to a quarter, or by 0.04 × 10²¹ V/m² where it is small.", "Where the asymmetry is near 1, Vzz's sign and axis say little."]}, "run_times": {"this_property": ["Our DFT code, r²SCAN single point with electric field gradients (8 atoms, 2,940 k-points): 3.4 min on 4 vCPUs (Intel Xeon).", "Our DFT code, r²SCAN single point with electric field gradients on a coarser k-mesh as a check (8 atoms, 1,440 k-points): 42 s on 4 vCPUs (Intel Xeon).", "Our DFT code, r²SCAN single point (8 atoms, 648 k-points): 36 s on 4 vCPUs (AMD EPYC).", "Together these used 19 vCPU-minutes."]}}